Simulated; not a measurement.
{"formula": "RbBr", "space_group": "Fm-3m", "property": "a first look at the phonon spectrum and its stability", "method": {"name": "harmonic phonons in a learned potential, starting from the crystal as relaxed in r²SCAN+rVV10", "program": "the learned potential PET-MAD", "settings": {"potential": "PET-MAD"}, "run_in": "PET-MAD", "by_quantity": ["standard entropy: PET-MAD, harmonic, on a structure that the potential relaxed and DFT didn't, at 298 K", "heat capacity: PET-MAD, harmonic, at constant volume, on a structure that the potential relaxed and DFT didn't, at 298 K", "highest phonon at Γ without LO–TO splitting: PET-MAD, harmonic, on a structure that the potential relaxed and DFT didn't"], "in_general": "The potential, and not DFT, relaxes the crystal. Force constants come from moving each atom in a supercell. A potential has no electric fields or spins, so the LO–TO splitting is missing. In PET-MAD, 14 of 217 non-magnetic crystals known at room temperature have imaginary modes, and nine in ten of the stable ones' entropies lie within 8% of measured ones (CRC Handbook; Robie and Hemingway, 1995). The potential gives the forces, and no DFT is run. Our own scripts relax the crystal, and find the force constants and frequencies at the calculated wavevectors. phonopy interpolates, and the scripts sum over its modes."}, "notes": ["Harmonic phonons in the learned potential PET-MAD, which learned r²SCAN, from moving each atom in a supercell at least 24 Å across. The potential itself relaxed the crystal, to 41.67 Å³ per atom, and every value here is for that structure, which DFT didn't relax. The potential has no electric fields, so a polar insulator's LO–TO splitting is missing, and the top of its spectrum may be too low.", "Dispersion: every mode's frequency in cm⁻¹ along three lines from Γ, in the reciprocal axes of the conventional cell, up to the wave that doubles the primitive cell. A point with * is interpolated."], "structure": {"cell": {"a": 6.847}, "sites": [["Rb", "4a", 0, 0, 0], ["Br", "4b", 0.5, 0.5, 0.5]], "relaxed_in": "r²SCAN+rVV10", "starting_structure": "a measured one from the Crystallography Open Database"}, "values": {"has_no_imaginary_phonon_by_a_learned_potential": true, "lowest_optical_phonon_at_Γ_(negative_if_imaginary)_by_a_learned_potential_in_cm⁻¹": 87, "highest_phonon_at_Γ_without_the_LO_shift_by_a_learned_potential_in_cm⁻¹": 87, "lowest_phonon_among_the_waves_that_double_the_cell_(negative_if_imaginary)_by_a_learned_potential_in_cm⁻¹": 33, "most_imaginary_phonon_(negative_or_0_if_there_is_none)_by_a_learned_potential_in_cm⁻¹": 0, "top_of_the_phonon_spectrum_by_a_learned_potential_in_cm⁻¹": 120, "mean_phonon_frequency_by_a_learned_potential_in_cm⁻¹": 70, "ratio_of_the_lowest_phonon_gap's_upper_edge_to_its_lower_(1_if_there_is_no_gap)_by_a_learned_potential": 1, "zero-point_energy_by_a_learned_potential_in_meV_per_atom": 13.0, "vibrational_entropy_at_298_K_by_a_learned_potential_in_J/(K·mol_of_atoms)": 53.7, "harmonic_heat_capacity_at_298_K_by_a_learned_potential_in_J/(K·mol_of_atoms)": 24.7}, "notes_on_the_results": {"notes": ["Stability: no mode is imaginary at the wavevectors that were calculated, and the interpolation finds none between them, though it can miss a weak instability to a uniform strain.", "At Γ the optical modes are at 87 (×3) cm⁻¹. The whole spectrum's top is 120 cm⁻¹.", "On the zone's boundary, where a wave doubles the cell, the lowest mode at each point is 33 cm⁻¹ at X and 64 cm⁻¹ at L. The softest has 50% of its kinetic energy on Br and 50% on Rb, and moves the atoms mostly across the wavevector.", "The spectrum has no gap wider than 6 cm⁻¹.", "The mean frequency is 70 cm⁻¹. By element it is 70 for Rb and 70 for Br. At 298 K the root-mean-square displacement along one axis is 0.170 Å for Rb and 0.173 Å for Br.", "The zero-point energy is 13.0 meV per atom, and the vibrational free energy, with it, is −88 meV per atom at 298 K, −286 at 600 K and −609 at 1000 K. At 298 K the entropy is 53.7 and the heat capacity at constant volume 24.7 J/(K·mol of atoms), which is 99% of 3R. These leave out anharmonicity, thermal expansion and any part of the electrons or spins.", "Along (ζ, 0, 0), ζ = 0: 0 (×3), 87 (×3); ζ = 1/4*: 17 (×2), 35, 89 (×2), 106; ζ = 1/2: 24 (×2), 68, 89 (×2), 98; ζ = 3/4*: 31 (×2), 72, 88, 90 (×2); ζ = 1: 33 (×2), 59, 91 (×2), 94.", "Along (ζ, ζ, 0), ζ = 0: as above; ζ = 1/4: 20, 35, 42, 82, 88, 118; ζ = 1/2: 39, 64, 68, 75, 91, 95; ζ = 3/4: 46, 53, 59, 84, 90, 93; ζ = 1: 33 (×2), 59, 91 (×2), 94.", "Along (ζ, ζ, ζ), ζ = 0: as above; ζ = 1/8*: 20 (×2), 24, 87 (×2), 108; ζ = 1/4*: 38 (×2), 46, 83 (×2), 120; ζ = 3/8*: 53 (×2), 72, 76 (×2), 106; ζ = 1/2: 64 (×2), 68 (×2), 86, 96."]}, "run_times": {"this_calculation": ["The learned potential PET-MAD, relaxation, and finite-displacement phonons in a supercell (256 atoms, 12 displacements): 16 s on 4 vCPUs (AMD EPYC).", "phonopy, phonon spectrum and thermal properties from given force constants (2 atoms): 2 s on 4 vCPUs (AMD EPYC).", "phonopy, phonon dispersion from given force constants (2 atoms): 2 s on 4 vCPUs (AMD EPYC).", "Together these used 80 vCPU-seconds."]}}